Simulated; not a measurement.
{"formula": "RbHg2F8", "space_group": "C2/m", "property": "electric field gradients and quadrupole couplings", "method": {"name": "r²SCAN+rVV10", "program": "dft", "known_error": "These runs use the DFT code's usual PAW data, as the ground state did."}, "notes": ["The gradients are for atoms at rest. Vzz is the tensor's principal value of largest size. A coupling is the size of eQVzz/h, for the isotope's tabulated quadrupole moment Q (Stone, IAEA, INDC(NDS)-0833, 2021). A site's number counts its element's sites in the structure's order.", "Spin–orbit coupling is left out, which can move the gradients at and beside Hg. In our tests it moved some heavy elements' by next to nothing, and Bi's in Bi₂Se₃ by over half.", "We haven't compared a gradient at Hg with measurement, so the known error doesn't cover it.", "The gradients are those of the magnetic state, whose order, uneven filling of the orbitals or slight distortion can give a site a gradient or an asymmetry that the structure's symmetry forbids. Where it makes a site's atoms differ, the largest is given. An NQR line leaves out the hyperfine field of that order, which would split it.", "The remaining notes are on the crystal's structure and ground state.", "Without a U, r²SCAN+rVV10 can turn an insulating oxide or halide with moments into a metal.", "r²SCAN+rVV10 can give a metal moments that are too large, or that the real one lacks, and can choose the wrong order."], "caution": "Some of these results are doubtful; see the notes after them.", "structure": {"cell": {"a": 10.035, "b": 8.284, "c": 5.016, "beta": 102.4}, "sites": [["Rb", "2a", 0, 0, 0], ["Hg", "4i", 0.3626, 0, 0.7012], ["F", "4i", 0.1612, 0, 0.6228], ["F", "4i", 0.4309, 0, 0.2256], ["F", "8j", 0.1342, 0.2636, 0.2827]], "relaxed_in": "r²SCAN+rVV10", "starting_structure": "a calculated one from the Alexandria database"}, "values": {"sites": {"Rb": {"Vzz_1e21_V_per_m2": 3.91, "asymmetry": 0.09, "isotope": "87Rb", "quadrupole_coupling_size_MHz": 12.6, "highest_NQR_line_MHz": 6.32}, "Hg": {"Vzz_1e21_V_per_m2": 12.5, "asymmetry": 0.63, "Vzz_axis": "along c", "isotope": "201Hg", "quadrupole_coupling_size_MHz": 117, "highest_NQR_line_MHz": 62.0}, "F1": {"Vzz_1e21_V_per_m2": 26.6, "asymmetry": 0.11}, "F2": {"Vzz_1e21_V_per_m2": 19.8, "asymmetry": 0.33}, "F3": {"Vzz_1e21_V_per_m2": 26.4, "asymmetry": 0.03}}}, "ground_state": {"method": "r²SCAN+rVV10", "program": "dft", "energy_above_hull_meV_per_atom": 69, "magnetic_order": "ferromagnetic", "kind_of_order_is_decided_in_this_method": false}, "notes_on_the_results": {"notes": ["At Rb, F1, F2 and F3, a coarser mesh of k-points may change the gradient by up to a quarter, or by 0.04 × 10²¹ V/m² where it is small.", "The remaining notes are on the crystal's structure and ground state.", "The crystal's strongest bonds, judged by their lengths, formed layers before its relaxation, and now form a three-dimensional network.", "The crystal lies 69 meV per atom above another structure of this formula, one built by analogy with a form of RbCe₂F₈, in space group P-1.", "The magnetic order is undecided, since the lowest states are too close to rank with confidence.", "The ground state's Fermi level lies about 0.2 eV above a gap of about 1.2 eV, with 1 electron between them for every 11 atoms."]}, "run_times": {"this_property": ["r²SCAN+rVV10 single point with electric field gradients (11 atoms, 1,000 k-points, spin-polarised): 29 s on 16 vCPUs (Intel Xeon).", "r²SCAN+rVV10 single point with electric field gradients on a coarser k-mesh as a check (11 atoms, 432 k-points, spin-polarised): 70 s on 4 vCPUs (Intel Xeon).", "Together these used 12 vCPU-minutes."]}}